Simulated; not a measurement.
{"material": "amorphous SiO₂/largely crystalline HfO₂ with an oxide layer of 75% Ti and 25% Nb", "family": "dipole layers between amorphous silica and largely crystalline hafnia", "design": {"dopant": "Ti", "codopant": "Nb", "share": 25}, "added_cations_1e14_per_cm2": {"Nb": 1.81, "Ti": 5.44}, "method": "Learned potentials made this structure. NEP89 quenched the two films, and PET-MAD relaxed them, and then, with every mass set to 25 u, melted the middle of the stack at 5000 K, held it at 3200 K for 4.5 ps, cooled it to 1400 K in 9 ps and then to 100 K, and relaxed it. r²SCAN at 500 eV (PAW, Γ point, dipole correction) then relaxed it for up to 12 steps, towards 0.12 eV/Å. Atoms tagged 0 stayed where the potentials put them, and those tagged 2 moved as one body. The undoped stacks' and crystalline oxides' values were calculated beforehand in the DFT code, with the same PAW files. A threshold shift is the vacuum step of a blank, which is the same stack with a layer of HfO₂, less this stack's.", "check_against_measurements": "This method missed its check: for six elements, differences between mean shifts were 0.32 V off, where 0.25 was allowed and predicting no change gives 0.44. That supports a large change's direction, and not its size. The other quantities are unchecked. No measured shift was compared for Nb. Measured with Ti alone, in other stacks: about +0.25 V for 1 nm of its oxide (Maeng et al., Applied Physics Letters 96, 082905, 2010).", "limits": "There is no silicon channel, gate metal or fixed charge, and the layer was put at the interface by hand. The potentials have no explicit long-range electrostatics. PET-MAD's energies favour large dipoles more than r²SCAN's do, so it probably exaggerates differences between layers. The slab's free faces can set its gap. The melt's height is fixed by an assumed volume for each oxide, which the added thickness mostly repeats.", "note": "This is one small glass. Its step scatters from glass to glass by 0.6 to 1.2 V, depending on the layer, so only the mean of many is a prediction. A state's shares are as the DFT code divides it among the atoms, and another division would give other shares.", "zero_of_the_shifts": "The blank only adds HfO₂ to HfO₂, which should shift nothing, yet its vacuum step lies 0.26 ± 0.05 V from that of the stack with no layer, for an unknown cause. So the zero of these shifts is unsure by about that much, and those from the blank were mostly more negative than the measured ones. This layer's mean shift is negative from the blank and positive from the stack with no layer, so the calculation doesn't show which way it moves a threshold.", "threshold_shift_of_all_cells_V": {"mean": -0.107, "standard_error": 0.066, "cells": 125, "mean_from_the_stack_with_no_layer": 0.155}, "r2SCAN": {"vacuum_step_hafnia_less_silica_eV": -1.396, "slab_gap_eV": 3.567, "highest_filled_state_shares": {"O": 0.95, "Si": 0.01, "Hf": 0.03, "Nb": 0.0, "Ti": 0.02}, "lowest_empty_state_shares": {"O": 0.2, "Si": 0.0, "Hf": 0.04, "Nb": 0.02, "Ti": 0.74}, "threshold_shift_V": -0.528, "largest_force_left_eV_per_angstrom": 0.111, "dopants": {"Nb": {"effective_coordination_number": 4.17, "oxygen_bond_angstrom": 1.859, "share_of_its_oxygens_on_Si": 0.44, "share_of_its_oxygens_on_Hf": 0.44}, "Ti": {"effective_coordination_number": 4.22, "oxygen_bond_angstrom": 1.862, "share_of_its_oxygens_on_Si": 0.17, "share_of_its_oxygens_on_Hf": 0.7}}, "Si_O_Si_bridges": 43, "oxygens_on_one_Si": 10, "O_O_bonds": 0}, "structure_from_the_learned_potentials": {"cell_angstrom": [10.5, 10.5, 29.0], "elements": "O O O O O Si O Si O O O O Si O Si O Si O Si O O O O Si O Si Si Si O Si O O O Si O Si Si O Si Si O O Si O O Si O Si O O O O O O O Si Si O O O O Si O O O O O O Si O O Si O O O O Hf O Hf Hf Hf Hf O O O O O O O Hf O O O O O O Hf O Hf Hf O O O O O O Hf O O O O Hf O Hf O O O Hf O Hf O O O O Hf O O O O O Hf Hf Hf O O Hf Hf O O Hf O Hf Hf Hf Nb O O O O Ti O Ti Ti Nb Ti O O O O O O O O O O Ti O O Ti", "tags": "1110100010101001100111111110100100011111110100100011001110100000010000101121112222212122212111212212111121221121212122222211221222121111121121121111111111111111111111111", "positions_angstrom": [[4.005, 1.999, 9.99], [2.531, 7.68, 9.769], [5.314, 5.36, 11.547], [7.817, 4.798, 7.943], [9.944, 6.521, 12.991], [1.522, 1.25, 6.193], [5.402, 3.393, 7.686], [4.64, 0.647, 6.324], [5.587, 10.075, 12.966], [2.52, 8.545, 5.373], [3.832, 4.852, 9.629], [1.077, 5.396, 6.673], [4.307, 0.548, 9.344], [9.558, 6.74, 7.905], [8.636, 4.002, 6.787], [9.47, 0.973, 9.276], [2.429, 7.804, 11.374], [3.071, 0.876, 6.079], [10.462, 2.067, 8.546], [3.502, 8.852, 11.949], [9.695, 1.882, 16.918], [8.28, 6.734, 10.228], [5.486, 2.43, 12.096], [8.755, 6.928, 11.873], [9.049, 2.601, 11.268], [5.362, 7.615, 15.036], [5.024, 9.236, 11.673], [1.106, 8.886, 6.09], [7.514, 6.238, 12.643], [4.436, 5.568, 5.691], [0.708, 10.421, 5.63], [0.678, 2.834, 9.788], [4.964, 9.688, 5.69], [10.241, 6.297, 6.485], [1.336, 2.779, 5.587], [10.306, 9.213, 12.453], [3.758, 5.14, 11.202], [10.251, 0.215, 11.812], [3.91, 2.358, 11.572], [9.188, 1.026, 10.882], [2.794, 6.289, 11.795], [9.599, 4.804, 9.783], [2.011, 4.146, 6.219], [1.406, 6.896, 15.639], [1.316, 8.785, 7.717], [4.153, 4.334, 8.171], [3.095, 1.34, 12.465], [5.995, 3.208, 6.162], [0.04, 7.7, 5.707], [4.352, 5.691, 7.312], [1.005, 8.389, 11.75], [8.903, 8.55, 11.939], [7.597, 3.036, 6.056], [9.241, 5.176, 5.818], [2.918, 10.239, 9.235], [10.194, 3.691, 10.773], [5.98, 6.555, 12.361], [9.753, 3.099, 7.528], [5.897, 7.913, 11.466], [5.626, 4.54, 5.297], [3.855, 8.33, 7.612], [4.02, 8.399, 5.982], [4.667, 7.1, 5.246], [5.421, 1.825, 5.558], [1.115, 1.322, 7.738], [5.224, 10.215, 10.394], [2.792, 3.655, 7.573], [5.012, 0.698, 7.908], [2.661, 8.774, 8.634], [3.067, 4.83, 5.177], [3.252, 3.782, 11.864], [8.626, 5.834, 8.873], [2.258, 0.394, 20.169], [2.118, 0.1, 14.585], [2.199, 1.997, 23.821], [3.765, 6.082, 18.245], [4.019, 9.666, 19.6], [5.806, 0.44, 20.037], [7.448, 8.395, 23.394], [2.197, 5.809, 22.299], [0.448, 8.396, 23.397], [0.449, 3.145, 23.396], [7.449, 6.922, 22.006], [9.219, 0.21, 20.214], [0.448, 9.647, 21.812], [5.691, 8.366, 19.841], [0.449, 1.674, 22.007], [5.699, 7.25, 23.82], [0.449, 4.396, 21.814], [5.647, 6.985, 18.27], [9.196, 9.689, 23.768], [10.314, 5.221, 17.919], [2.096, 5.58, 20.242], [9.082, 8.142, 19.654], [9.197, 1.997, 23.82], [9.181, 5.263, 20.209], [3.949, 8.395, 23.398], [7.447, 1.672, 22.006], [6.094, 1.636, 18.163], [5.698, 5.808, 22.298], [4.208, 8.656, 17.77], [2.437, 3.456, 18.897], [5.673, 5.669, 20.14], [7.704, 0.504, 11.291], [2.198, 7.248, 23.823], [7.731, 0.265, 18.186], [5.697, 0.559, 22.296], [9.198, 7.248, 23.822], [5.421, 3.375, 19.025], [9.226, 7.142, 16.144], [3.946, 4.395, 21.815], [0.404, 9.168, 19.672], [7.448, 9.646, 21.81], [2.326, 7.585, 17.472], [3.946, 9.645, 21.813], [0.318, 0.113, 18.228], [2.196, 9.69, 23.771], [2.197, 0.56, 22.297], [0.448, 6.923, 22.007], [9.198, 0.56, 22.295], [5.698, 1.999, 23.821], [5.697, 4.44, 23.773], [10.481, 9.026, 14.084], [1.933, 9.386, 16.718], [7.448, 3.144, 23.397], [3.948, 1.673, 22.008], [5.496, 6.683, 16.314], [3.948, 6.921, 22.01], [7.446, 4.396, 21.813], [2.195, 4.44, 23.773], [7.323, 4.451, 19.678], [9.198, 5.809, 22.298], [7.483, 9.394, 19.723], [1.873, 3.44, 14.462], [10.317, 1.695, 14.405], [1.953, 1.574, 18.518], [3.864, 4.642, 19.627], [9.198, 4.438, 23.77], [2.339, 8.444, 19.501], [3.716, 10.312, 16.142], [5.698, 9.69, 23.77], [0.515, 4.469, 19.637], [0.484, 0.254, 15.862], [3.948, 3.144, 23.398], [6.621, 1.094, 12.693], [7.564, 1.586, 14.13], [7.469, 5.828, 18.241], [5.856, 0.13, 16.551], [7.895, 2.594, 19.182], [9.288, 6.689, 17.939], [8.974, 10.172, 15.866], [2.732, 1.767, 14.252], [0.204, 3.419, 13.902], [7.366, 9.515, 16.352], [8.537, 2.485, 15.585], [0.369, 4.079, 12.159], [0.177, 2.495, 19.389], [4.187, 8.699, 15.103], [0.433, 7.682, 18.199], [1.934, 1.548, 16.553], [7.284, 8.313, 17.804], [3.95, 0.805, 18.171], [7.084, 2.601, 16.639], [5.162, 6.714, 13.721], [4.254, 1.516, 15.072], [10.415, 7.198, 14.741], [6.792, 8.462, 14.91], [9.278, 4.016, 14.95], [9.289, 1.443, 18.702]]}, "structure_after_r2SCAN": {"cell_angstrom": [10.5, 10.5, 29.0], "elements": "O O O O O Si O Si O O O O Si O Si O Si O Si O O O O Si O Si Si Si O Si O O O Si O Si Si O Si Si O O Si O O Si O Si O O O O O O O Si Si O O O O Si O O O O O O Si O O Si O O O O Hf O Hf Hf Hf Hf O O O O O O O Hf O O O O O O Hf O Hf Hf O O O O O O Hf O O O O Hf O Hf O O O Hf O Hf O O O O Hf O O O O O Hf Hf Hf O O Hf Hf O O Hf O Hf Hf Hf Nb O O O O Ti O Ti Ti Nb Ti O O O O O O O O O O Ti O O Ti", "tags": "1110100010101001100111111110100100011111110100100011001110100000010000101121112222212122212111212212111121221121212122222211221222121111121121121111111111111111111111111", "positions_angstrom": [[3.876, 2.048, 9.916], [2.507, 7.694, 9.772], [5.191, 5.356, 11.531], [7.817, 4.798, 7.943], [9.775, 6.526, 12.937], [1.522, 1.25, 6.193], [5.402, 3.393, 7.686], [4.64, 0.647, 6.324], [5.491, 10.108, 12.942], [2.52, 8.545, 5.373], [3.755, 4.883, 9.602], [1.077, 5.396, 6.673], [4.244, 0.593, 9.318], [9.558, 6.74, 7.905], [8.636, 4.002, 6.787], [9.447, 0.976, 9.237], [2.319, 7.829, 11.367], [3.071, 0.876, 6.079], [10.462, 2.067, 8.546], [3.364, 8.909, 11.949], [9.367, 1.93, 16.818], [8.174, 6.687, 10.213], [5.327, 2.468, 11.997], [8.592, 6.95, 11.84], [8.975, 2.639, 11.176], [5.063, 7.65, 14.962], [4.89, 9.278, 11.663], [1.106, 8.886, 6.09], [7.338, 6.319, 12.636], [4.436, 5.568, 5.691], [0.708, 10.421, 5.63], [0.658, 2.836, 9.797], [4.964, 9.688, 5.69], [10.241, 6.297, 6.485], [1.336, 2.779, 5.587], [10.166, 9.22, 12.388], [3.632, 5.161, 11.174], [10.138, 0.233, 11.778], [3.747, 2.388, 11.505], [9.103, 1.056, 10.827], [2.673, 6.312, 11.782], [9.636, 4.851, 9.756], [2.011, 4.146, 6.219], [1.125, 6.888, 15.583], [1.316, 8.785, 7.717], [4.153, 4.334, 8.171], [2.94, 1.359, 12.39], [5.995, 3.208, 6.162], [0.04, 7.7, 5.707], [4.352, 5.691, 7.312], [0.868, 8.388, 11.694], [8.759, 8.571, 11.869], [7.597, 3.036, 6.056], [9.241, 5.176, 5.818], [2.882, 10.251, 9.205], [10.157, 3.71, 10.746], [5.803, 6.596, 12.318], [9.753, 3.099, 7.528], [5.729, 7.939, 11.398], [5.626, 4.54, 5.297], [3.855, 8.33, 7.612], [4.02, 8.399, 5.982], [4.667, 7.1, 5.246], [5.421, 1.825, 5.558], [1.115, 1.322, 7.738], [5.135, 10.296, 10.421], [2.792, 3.655, 7.573], [5.012, 0.698, 7.908], [2.661, 8.774, 8.634], [3.067, 4.83, 5.177], [3.086, 3.806, 11.809], [8.626, 5.834, 8.873], [1.893, 0.4, 20.069], [1.854, 0.173, 14.494], [1.852, 2.002, 23.716], [3.429, 6.124, 18.146], [3.691, 9.69, 19.497], [5.484, 0.472, 19.915], [7.101, 8.4, 23.289], [1.85, 5.814, 22.194], [0.101, 8.401, 23.291], [0.102, 3.15, 23.291], [7.102, 6.927, 21.901], [8.88, 0.235, 20.105], [0.1, 9.652, 21.706], [5.355, 8.396, 19.762], [0.102, 1.678, 21.901], [5.352, 7.255, 23.715], [0.102, 4.401, 21.708], [5.326, 7.017, 18.171], [8.849, 9.694, 23.662], [10.005, 5.259, 17.837], [1.752, 5.616, 20.131], [8.745, 8.176, 19.538], [8.85, 2.002, 23.715], [8.843, 5.282, 20.111], [3.602, 8.4, 23.292], [7.1, 1.677, 21.901], [5.757, 1.691, 18.041], [5.35, 5.813, 22.193], [3.892, 8.693, 17.68], [2.096, 3.474, 18.837], [5.332, 5.691, 20.033], [7.601, 0.56, 11.196], [1.851, 7.253, 23.717], [7.413, 0.3, 18.063], [5.35, 0.564, 22.19], [8.851, 7.253, 23.716], [5.082, 3.425, 18.887], [8.924, 7.222, 16.071], [3.599, 4.4, 21.71], [0.074, 9.217, 19.563], [7.1, 9.651, 21.705], [2.016, 7.625, 17.391], [3.599, 9.65, 21.708], [-0.02, 0.149, 18.108], [1.848, 9.695, 23.665], [1.85, 0.565, 22.192], [0.101, 6.928, 21.902], [8.851, 0.565, 22.19], [5.351, 2.004, 23.716], [5.35, 4.445, 23.667], [10.283, 9.042, 14.023], [1.626, 9.421, 16.619], [7.101, 3.149, 23.291], [3.601, 1.678, 21.902], [5.166, 6.701, 16.229], [3.601, 6.926, 21.905], [7.099, 4.4, 21.708], [1.848, 4.444, 23.668], [6.987, 4.482, 19.574], [8.851, 5.814, 22.192], [7.138, 9.431, 19.614], [1.677, 3.54, 14.439], [10.087, 1.815, 14.324], [1.621, 1.604, 18.433], [3.523, 4.68, 19.516], [8.85, 4.443, 23.664], [2.014, 8.476, 19.398], [3.412, 10.346, 16.05], [5.351, 9.695, 23.664], [0.185, 4.479, 19.549], [0.19, 0.312, 15.757], [3.601, 3.149, 23.292], [6.479, 1.141, 12.574], [7.366, 1.678, 14.031], [7.156, 5.879, 18.161], [5.537, 0.174, 16.451], [7.546, 2.621, 19.09], [8.983, 6.736, 17.867], [8.69, 10.205, 15.734], [2.481, 1.837, 14.168], [0.005, 3.541, 13.904], [7.075, 9.589, 16.268], [8.248, 2.619, 15.516], [0.263, 4.119, 12.151], [-0.163, 2.522, 19.286], [3.886, 8.732, 15.011], [0.114, 7.742, 18.101], [1.595, 1.601, 16.477], [6.92, 8.373, 17.707], [3.61, 0.832, 18.083], [6.781, 2.687, 16.556], [4.918, 6.766, 13.632], [3.963, 1.589, 15.05], [10.145, 7.223, 14.699], [6.492, 8.488, 14.871], [9.044, 4.144, 14.932], [8.95, 1.476, 18.592]]}, "run_times": ["melt and quench of 2 cells with the learned potential PET-MAD, 64 runs (169 atoms): 2,472 to 5,498 s each on 4 vCPUs (AMD EPYC, Intel Xeon).", "r²SCAN relaxation, 127 runs (169 atoms): 113 to 826 s each on 16 vCPUs (AMD EPYC, Intel Xeon).", "HSE06 single point, 4 runs (169 atoms): 507 to 950 s each on 16 vCPUs (AMD EPYC, Intel Xeon)."]}